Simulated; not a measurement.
{"formula": "NaLi2AsF6", "space_group": "R3", "property": "spin–orbit splittings at the band edges", "method": {"name": "r²SCAN with spin–orbit coupling", "program": "dft", "known_error": "In our tests on 11 semiconductors with no atom heavier than tellurium, r²SCAN's split-off energies were typically 5% under the measured ones (in Carrier and Wei, arXiv:cond-mat/0403409), while its gaps are usually too narrow, and its spin splittings have had only one test against measurement (Sakano et al., arXiv:1205.3005)."}, "notes": ["The bands, and so the gap, were made self-consistent with spin–orbit coupling, with no atom moved.", "Coordinates of k are in the reciprocal axes of the conventional cell.", "The remaining notes are on the crystal's structure and ground state.", "The gap of a halide in r²SCAN is typically 25 to 35% too narrow, by our tests."], "structure": {"cell": {"a": 5.428, "c": 13.611}, "sites": [["Na", "3a", 0, 0, 0], ["Li", "3a", 0, 0, 0.1983], ["Li", "3a", 0, 0, 0.7406], ["As", "3a", 0, 0, 0.5158], ["F", "9b", 0.0631, 0.343, 0.7896], ["F", "9b", 0.0882, 0.7019, 0.2705]], "relaxed_in": "r²SCAN", "starting_structure": "a calculated one from the Alexandria database"}, "values": {"r²SCAN_gap_without_the_coupling_eV": 5.75, "r²SCAN_gap_with_the_coupling_eV": 5.73, "valence_top_at": "near k = (0.28, −0.23, 1.47)", "conduction_bottom_at": "near k = (0.52, −0.03, 0.5)", "valence_spin_splitting_meV": 2, "conduction_spin_splitting_meV": 6, "conduction_spin_splitting_coefficient_α_eV_Å": 0.08}, "ground_state": {"method": "r²SCAN", "program": "dft", "energy_above_hull_meV_per_atom": 66, "magnetic_order": "none"}, "notes_on_the_results": {"notes": ["Without the coupling, neither edge is a threefold level that lies clear of the other bands, so no split-off energy is given.", "Spins at the valence edge: the band's two branches lie 2.0 meV apart. The edge is a valley away from the k-points at which time reversal makes them meet, so it has no linear coefficient.", "Spins at the conduction edge: the band's two branches lie 6.3 meV apart. The edge lies 0.040 Å⁻¹ from the zone-boundary point k = (0.5, 0, 0.5), where time reversal makes them meet, and 1.2 meV lower than the band there. Near that point they part by 2αk, with a linear coefficient α of 0.08 eV Å roughly along [1 −3 0] and next to nothing across it. The spins keep mostly to one axis, roughly along [1 2 −2]. Their component along it makes up 98% of their squared length, with each direction of k weighted by its splitting squared. The points that are equivalent to it, or nearly, have other axes, and over them all the share is 83%. Rashba's pattern makes up 47% of the spins' squared length, with the same weights."]}, "run_times": {"this_property": ["r²SCAN+SOC single point with band energies (10 atoms, 98 k-points, with a search for the band edges over many further k-points): 23 s on 16 vCPUs (Intel Xeon)."]}}